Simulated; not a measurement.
{"material": "amorphous SiO₂/largely crystalline HfO₂ with an oxide layer of 75% Gd and 25% Sr", "family": "dipole layers between amorphous silica and largely crystalline hafnia", "design": {"dopant": "Sr", "codopant": "Gd", "share": 75}, "added_cations_1e14_per_cm2": {"Gd": 5.44, "Sr": 1.81}, "method": "Learned potentials made this structure. NEP89 quenched the two films, and PET-MAD relaxed them, and then, with every mass set to 25 u, melted the middle of the stack at 5000 K, held it at 3200 K for 4.5 ps, cooled it to 1400 K in 9 ps and then to 100 K, and relaxed it. r²SCAN in VASP at 420 eV (PAW, Γ point, dipole correction) then relaxed it for up to 12 steps, towards 0.12 eV/Å. Atoms tagged 0 stayed where the potentials put them, and those tagged 2 moved as one body. A threshold shift is the vacuum step of a blank, which is the same stack with a layer of HfO₂, less this stack's. The learned potential is poor for open 4f shells, so it melted Y in place of Gd, and only the DFT relaxation tells the two apart. There Gd is trivalent, with its 4f electrons held in the core, so their levels are left out of the gap. Our DFT code has no PAW file of Eu, Gd or Yb with 4f in the core, so VASP calculated these cells. The undoped ones are our DFT code's.", "check_against_measurements": "This method missed its check: for six elements, differences between mean shifts were 0.32 V off, where 0.25 was allowed and predicting no change gives 0.44. That supports a large change's direction, and not its size. The other quantities are unchecked. Measured with Gd alone, in other stacks: about −0.35 V from a cap of unknown dose, though +0.11 V without the gate's silicon overlayer (Caraveo-Frescas et al., Applied Physics Letters, 2012). Measured with Sr alone, in other stacks: the most negative of five caps of unknown dose (Kirsch et al., Applied Physics Letters, 2008), whose shifts were 0.25 to 0.6 V in size (Sivasubramani et al., VLSI Symposium 2007).", "limits": "There is no silicon channel, gate metal or fixed charge, and the layer was put at the interface by hand. The potentials have no explicit long-range electrostatics. PET-MAD's energies favour large dipoles more than r²SCAN's do, so it probably exaggerates differences between layers. The slab's free faces can set its gap. The melt's height is fixed by an assumed volume for each oxide, which the added thickness mostly repeats.", "note": "This is one small glass. Its step scatters from glass to glass by 0.6 to 1.2 V, depending on the layer, so only the mean of many is a prediction. A state's shares are of its weight inside VASP's PAW spheres, and another division would give other shares.", "zero_of_the_shifts": "The blank only adds HfO₂ to HfO₂, which should shift nothing, yet its vacuum step lies 0.26 ± 0.05 V from that of the stack with no layer, for an unknown cause. So the zero of these shifts is unsure by about that much, and those from the blank were mostly more negative than the measured ones.", "threshold_shift_of_all_cells_V": {"mean": -0.618, "standard_error": 0.074, "cells": 128, "mean_from_the_stack_with_no_layer": -0.353}, "r2SCAN": {"vacuum_step_hafnia_less_silica_eV": 0.712, "slab_gap_eV": 3.416, "highest_filled_state_shares": {"Si": 0.0, "O": 0.9, "Hf": 0.06, "Sr": 0.0, "Gd": 0.03}, "lowest_empty_state_shares": {"Si": 0.4, "O": 0.55, "Hf": 0.0, "Sr": 0.01, "Gd": 0.05}, "threshold_shift_V": -2.625, "largest_force_left_eV_per_angstrom": 0.117, "dopants": {"Gd": {"effective_coordination_number": 5.57, "oxygen_bond_angstrom": 2.293, "share_of_its_oxygens_on_Si": 0.32, "share_of_its_oxygens_on_Hf": 0.64}, "Sr": {"effective_coordination_number": 5.46, "oxygen_bond_angstrom": 2.607, "share_of_its_oxygens_on_Si": 0.5, "share_of_its_oxygens_on_Hf": 0.5}}, "Si_O_Si_bridges": 44, "oxygens_on_one_Si": 8, "O_O_bonds": 0}, "structure_from_the_learned_potentials": {"cell_angstrom": [10.5, 10.5, 29.0], "elements": "Si Si O O O O Si Si O Si Si Si O O Si O O O O O Si Si Si O Si Si O O Si Si O Si O O O O O Si Si O O O O O O O O O O O Si O Si O O O Si O O O Si O O O O O O O O Si Si O O O O O O O O Hf Hf O Hf Hf O O Hf O O Hf Hf O O O Hf O O O O O O O Hf O O Hf Hf Hf Hf O O Hf Hf O O O Hf Hf O O O O O O Hf O O Hf Hf O O O O Hf O O Hf O O O Hf O Hf O Sr Sr O O O O O Gd Gd Gd O Gd O O O Gd O O Gd", "tags": "0101000101110111110101010110000011101111000110111011010110100001100110101222221122222221122112121212111111122221122122211121221212122111112211111111111111111111111", "positions_angstrom": [[0.085, 1.847, 6.182], [1.561, 8.692, 9.184], [5.733, 1.923, 8.844], [1.805, 4.602, 10.19], [9.48, 2.924, 5.551], [9.494, 8.159, 6.122], [8.336, 3.964, 6.178], [10.117, 9.152, 11.375], [6.788, 7.422, 5.892], [2.583, 3.394, 10.959], [6.761, 1.687, 10.059], [0.469, 1.463, 12.611], [6.843, 3.628, 5.603], [2.739, 7.633, 11.78], [3.65, 8.708, 10.876], [3.733, 4.007, 11.989], [4.51, 9.651, 11.855], [6.767, 10.352, 13.363], [8.656, 5.58, 6.073], [7.748, 6.45, 13.464], [0.212, 9.227, 6.473], [0.264, 5.094, 10.305], [4.4, 2.756, 8.449], [5.556, 3.152, 13.565], [8.275, 7.118, 6.554], [8.718, 7.163, 9.674], [0.707, 8.342, 10.478], [4.267, 8.167, 5.111], [3.259, 9.254, 5.861], [3.869, 7.798, 8.229], [1.657, 8.867, 5.75], [5.261, 3.991, 5.864], [5.729, 5.574, 15.115], [10.087, 6.286, 9.422], [0.021, 8.325, 12.732], [4.216, 2.88, 5.239], [2.677, 9.644, 9.925], [6.149, 9.733, 12.03], [7.343, 5.648, 14.888], [3.596, 2.895, 9.811], [1.594, 2.156, 5.633], [10.28, 0.24, 5.986], [2.362, 7.375, 8.657], [4.58, 7.961, 9.711], [10.313, 0.23, 11.602], [8.092, 7.309, 8.174], [8.296, 1.771, 9.5], [1.593, 2.327, 11.658], [6.375, 2.899, 11.169], [3.715, 9.208, 7.431], [5.384, 3.826, 12.132], [7.834, 6.257, 10.707], [5.203, 6.975, 5.79], [5.786, 5.429, 12.066], [8.313, 3.641, 7.758], [6.468, 8.119, 11.916], [6.965, 6.591, 12.044], [0.012, 2.103, 7.784], [8.83, 8.612, 10.49], [4.516, 6.73, 7.23], [3.172, 1.799, 5.91], [5.078, 5.465, 5.164], [3.427, 1.845, 7.521], [0.432, 5.848, 11.83], [9.936, 3.751, 9.842], [3.462, 0.288, 5.354], [4.916, 3.97, 7.476], [1.08, 0.849, 13.943], [6.631, 0.253, 10.805], [9.313, 2.744, 8.652], [1.238, 7.232, 12.457], [0.502, 9.185, 8.092], [8.09, 0.7, 18.19], [4.305, 4.256, 22.077], [1.828, 2.501, 23.834], [4.637, 6.006, 23.888], [9.887, 2.499, 23.889], [1.828, 6.003, 23.835], [5.266, 0.7, 18.047], [9.237, 6.13, 17.945], [3.194, 9.503, 22.361], [7.077, 9.504, 23.833], [5.782, 7.752, 23.463], [0.531, 4.248, 23.464], [4.305, 0.754, 22.078], [1.777, 7.754, 21.876], [0.53, 7.749, 23.463], [2.683, 7.669, 18.304], [2.711, 0.911, 18.225], [0.533, 0.749, 23.464], [8.445, 9.502, 22.361], [0.358, 2.66, 19.762], [3.089, 5.893, 16.196], [9.557, 0.75, 22.076], [4.134, 2.43, 18.515], [7.027, 7.749, 21.876], [2.908, 9.577, 20.129], [1.828, 9.501, 23.834], [0.099, 7.755, 18.084], [7.079, 6.004, 23.836], [5.723, 5.995, 19.814], [8.157, 9.516, 20.214], [6.902, 4.274, 19.663], [0.364, 2.72, 16.758], [5.663, 2.492, 19.932], [1.388, 7.588, 19.791], [1.56, 4.286, 19.905], [3.194, 6.005, 22.362], [5.78, 0.752, 23.464], [4.636, 9.502, 23.888], [7.075, 2.501, 23.833], [3.93, 9.52, 18.306], [9.482, 9.469, 18.489], [9.888, 6.0, 23.886], [1.777, 4.252, 21.878], [2.833, 5.996, 20.284], [8.444, 2.499, 22.362], [8.444, 6.0, 22.361], [4.634, 2.506, 23.889], [5.593, 9.526, 19.95], [2.914, 2.463, 20.265], [8.429, 4.172, 18.13], [9.555, 4.248, 22.078], [8.206, 2.492, 20.159], [3.194, 2.504, 22.361], [7.027, 0.751, 21.877], [9.711, 2.449, 12.94], [5.779, 4.253, 23.465], [9.404, 2.353, 18.391], [7.024, 4.254, 21.878], [8.202, 6.018, 20.022], [1.777, 0.754, 21.876], [9.555, 7.751, 22.074], [6.705, 7.815, 19.678], [7.115, 1.624, 15.544], [0.312, 5.776, 19.525], [6.698, 0.709, 19.737], [2.761, 4.177, 18.335], [4.306, 7.754, 22.075], [9.887, 9.5, 23.888], [1.509, 0.725, 19.812], [0.136, 0.668, 18.307], [1.9, 4.024, 16.432], [9.862, 9.676, 16.391], [7.214, 9.844, 16.106], [10.188, 4.704, 14.134], [2.027, 4.089, 14.465], [5.575, 4.06, 17.985], [8.241, 6.269, 16.067], [0.373, 5.51, 16.643], [8.05, 7.929, 18.138], [1.109, 0.534, 16.155], [3.554, 5.516, 14.148], [1.543, 7.564, 16.336], [5.297, 8.008, 17.968], [4.214, 6.039, 18.248], [2.705, 9.458, 16.492], [3.712, 2.832, 16.431], [7.84, 4.109, 14.632], [7.601, 2.007, 13.576], [1.699, 6.821, 13.955], [0.387, 9.397, 20.015], [5.82, 3.293, 15.886]]}, "structure_after_r2SCAN": {"cell_angstrom": [10.5, 10.5, 29.0], "elements": "Si Si O O O O Si Si O Si Si Si O O Si O O O O O Si Si Si O Si Si O O Si Si O Si O O O O O Si Si O O O O O O O O O O O Si O Si O O O Si O O O Si O O O O O O O O Si Si O O O O O O O O Hf Hf O Hf Hf O O Hf O O Hf Hf O O O Hf O O O O O O O Hf O O Hf Hf Hf Hf O O Hf Hf O O O Hf Hf O O O O O O Hf O O Hf Hf O O O O Hf O O Hf O O O Hf O Hf O Sr Sr O O O O O Gd Gd Gd O Gd O O O Gd O O Gd", "tags": "0101000101110111110101010110000011101111000110111011010110100001100110101222221122222221122112121212111111122221122122211121221212122111112211111111111111111111111", "positions_angstrom": [[0.085, 1.847, 6.182], [1.538, 8.672, 9.197], [5.733, 1.923, 8.844], [1.795, 4.575, 10.248], [9.48, 2.924, 5.551], [9.494, 8.159, 6.122], [8.336, 3.964, 6.178], [10.086, 9.086, 11.368], [6.788, 7.422, 5.892], [2.595, 3.34, 10.95], [6.792, 1.611, 10.002], [0.593, 1.341, 12.521], [6.843, 3.628, 5.603], [2.72, 7.613, 11.76], [3.626, 8.704, 10.884], [3.783, 3.882, 11.956], [4.54, 9.625, 11.832], [6.948, 10.108, 13.221], [8.656, 5.58, 6.073], [7.712, 6.395, 13.38], [0.212, 9.227, 6.473], [0.25, 5.065, 10.306], [4.4, 2.756, 8.449], [5.598, 2.851, 13.43], [8.275, 7.118, 6.554], [8.716, 7.088, 9.66], [0.671, 8.271, 10.462], [4.267, 8.167, 5.111], [3.259, 9.254, 5.861], [3.869, 7.798, 8.229], [1.657, 8.867, 5.75], [5.261, 3.991, 5.864], [5.794, 5.327, 15.017], [10.089, 6.228, 9.363], [0.006, 8.285, 12.726], [4.216, 2.88, 5.239], [2.63, 9.637, 9.946], [6.19, 9.593, 11.926], [7.39, 5.432, 14.726], [3.584, 2.918, 9.767], [1.594, 2.156, 5.633], [10.28, 0.24, 5.986], [2.362, 7.375, 8.657], [4.563, 7.981, 9.701], [10.288, 0.167, 11.531], [8.092, 7.309, 8.174], [8.318, 1.702, 9.43], [1.657, 2.176, 11.516], [6.471, 2.831, 11.086], [3.715, 9.208, 7.431], [5.431, 3.663, 12.08], [7.83, 6.131, 10.636], [5.203, 6.975, 5.79], [5.8, 5.274, 12.023], [8.313, 3.641, 7.758], [6.378, 7.963, 11.763], [6.94, 6.467, 11.961], [0.012, 2.103, 7.784], [8.799, 8.521, 10.502], [4.516, 6.73, 7.23], [3.172, 1.799, 5.91], [5.078, 5.465, 5.164], [3.427, 1.845, 7.521], [0.355, 5.839, 11.794], [9.925, 3.718, 9.848], [3.462, 0.288, 5.354], [4.916, 3.97, 7.476], [1.293, 0.625, 13.742], [6.64, 0.165, 10.716], [9.313, 2.744, 8.652], [1.207, 7.185, 12.428], [0.502, 9.185, 8.092], [8.28, 0.356, 17.904], [4.482, 3.945, 21.801], [2.006, 2.19, 23.559], [4.815, 5.695, 23.613], [10.064, 2.187, 23.614], [2.006, 5.692, 23.56], [5.435, 0.434, 17.81], [9.362, 5.803, 17.787], [3.372, 9.192, 22.086], [7.255, 9.193, 23.558], [5.96, 7.441, 23.188], [0.708, 3.937, 23.189], [4.482, 0.443, 21.802], [1.954, 7.442, 21.6], [0.707, 7.438, 23.188], [2.802, 7.447, 18.1], [2.867, 0.602, 17.977], [0.71, 0.438, 23.189], [8.623, 9.19, 22.086], [0.518, 2.338, 19.496], [3.16, 5.619, 16.027], [9.734, 0.439, 21.801], [4.275, 2.12, 18.304], [7.205, 7.438, 21.601], [3.124, 9.333, 19.898], [2.006, 9.19, 23.559], [0.192, 7.395, 17.993], [7.256, 5.693, 23.56], [5.938, 5.689, 19.556], [8.355, 9.21, 19.954], [7.041, 3.942, 19.418], [0.516, 2.46, 16.541], [5.826, 2.176, 19.7], [1.537, 7.23, 19.58], [1.71, 3.942, 19.659], [3.371, 5.694, 22.086], [5.957, 0.441, 23.188], [4.814, 9.191, 23.613], [7.252, 2.19, 23.558], [4.126, 9.224, 18.085], [9.686, 9.153, 18.303], [10.065, 5.688, 23.611], [1.955, 3.941, 21.603], [2.992, 5.675, 20.014], [8.621, 2.188, 22.087], [8.622, 5.689, 22.086], [4.812, 2.194, 23.614], [5.796, 9.234, 19.687], [3.076, 2.148, 20.009], [8.554, 3.837, 17.895], [9.732, 3.937, 21.802], [8.366, 2.147, 19.881], [3.372, 2.193, 22.086], [7.204, 0.44, 21.602], [9.898, 2.361, 12.904], [5.957, 3.942, 23.19], [9.568, 2.033, 18.135], [7.202, 3.942, 21.603], [8.392, 5.723, 19.738], [1.955, 0.443, 21.601], [9.733, 7.44, 21.799], [6.884, 7.518, 19.413], [7.369, 1.385, 15.336], [0.474, 5.416, 19.311], [6.883, 0.412, 19.471], [2.906, 3.845, 18.091], [4.483, 7.443, 21.8], [10.064, 9.188, 23.613], [1.679, 0.409, 19.57], [0.291, 0.358, 18.067], [2.048, 3.769, 16.211], [10.352, 9.198, 16.174], [7.515, 9.546, 15.832], [10.245, 4.574, 14.142], [2.119, 3.922, 14.237], [5.679, 3.737, 17.791], [8.385, 5.938, 15.874], [0.488, 5.218, 16.486], [8.207, 7.664, 17.866], [1.462, 0.304, 15.973], [3.615, 5.43, 13.982], [1.544, 7.424, 16.172], [5.46, 7.708, 17.752], [4.342, 5.753, 18.028], [3.003, 9.168, 16.249], [3.783, 2.487, 16.193], [7.868, 3.931, 14.288], [7.772, 1.818, 13.351], [1.688, 6.696, 13.883], [0.6, 9.096, 19.78], [5.915, 2.972, 15.703]]}, "run_times": ["melt and quench of 2 cells with the learned potential PET-MAD, 64 runs (163 atoms): 2,127 to 6,183 s each on 4 vCPUs (AMD EPYC, Intel Xeon).", "r²SCAN relaxation in VASP, 128 runs (163 atoms): 764 to 6,133 s each on 16 vCPUs (AMD EPYC, Intel Xeon).", "HSE06 single point in VASP, 4 runs (163 atoms): 1,410 to 1,821 s each on 16 vCPUs (AMD EPYC, Intel Xeon)."]}